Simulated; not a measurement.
{"formula": "BaZnO2", "space_group": "P3_121", "property": "Seebeck coefficient against doping and temperature", "of": {"carriers": "holes"}, "method": {"name": "Boltzmann equation at a constant relaxation time, on HSE06's bands with spin–orbit coupling, as our own script fitted them to its levels and r²SCAN's", "program": "The DFT code and BoltzTraP2 26.3.1", "known_error": "In our only tests with gaps over 1 eV in r²SCAN, on three oxides and TiCoSb, whose gaps reach 2.2 eV, it fell short of all 14 measured coefficients, typically by a third."}, "notes": ["BoltzTraP2 interpolated the bands from 74 k-points that symmetry leaves distinct, and misses further points near the edges by about 3 meV.", "Each mass is that of one parabolic band with as many holes and the same conductivity or Seebeck coefficient.", "The values without an axis are for grains of all orientations side by side.", "While one sign of carrier conducts, the coefficient depends on how the relaxation time changes with energy, and not on its length. The second set of values has scattering in proportion to the density of states, which in doped crystals missed measurements by more, nearly always falling short, and sometimes had the wrong sign.", "Doping only moves the Fermi level in the static crystal's bands, which is crude at 10²¹ per cm³. Phonon drag and polarons are left out, and whether the crystal can be so doped or so heated isn't calculated.", "The remaining notes are on the crystal's structure and ground state.", "The gap in r²SCAN is typically 20 to 30% too narrow, by our tests."], "caution": "Some of these results are doubtful; see the notes after them.", "structure": {"cell": {"a": 5.881, "c": 6.729}, "sites": [["Ba", "3a", 0.346, 0, "1/3"], ["Zn", "3b", 0.4162, 0, "5/6"], ["O", "6c", 0.1272, 0.7036, 0.9593]], "relaxed_in": "r²SCAN", "starting_structure": "a measured one from the Crystallography Open Database"}, "values": {"net_doping_per_cm3": [1e+18, 1e+19, 1e+20, 1e+21], "seebeck_coefficient_microvolt_per_K": {"300 K": [709, 511, 318, 152], "600 K": [814, 616, 419, 228], "900 K": [860, 662, 464, 268]}, "seebeck_coefficient_with_scattering_by_density_of_states_microvolt_per_K": {"300 K": [610, 412, 221, 67], "600 K": [737, 539, 342, 161], "900 K": [812, 614, 416, 228]}, "seebeck_coefficient_by_axis_microvolt_per_K": {"a": {"300 K": [708, 511, 318, 152], "600 K": [811, 613, 415, 224], "900 K": [855, 657, 459, 263]}, "c": {"300 K": [710, 512, 319, 152], "600 K": [822, 624, 426, 236], "900 K": [871, 672, 474, 279]}}, "conductivity_over_relaxation_time_1e18_per_ohm_m_s": {"300 K": [0.0068, 0.068, 0.66, 5.6], "600 K": [0.0044, 0.044, 0.43, 4.0], "900 K": [0.0033, 0.033, 0.33, 3.1]}, "conductivity_over_relaxation_time_by_axis_1e18_per_ohm_m_s": {"a": {"300 K": [0.0072, 0.072, 0.7, 6.0], "600 K": [0.0046, 0.046, 0.45, 4.2], "900 K": [0.0034, 0.034, 0.34, 3.2]}, "c": {"300 K": [0.0059, 0.059, 0.58, 4.9], "600 K": [0.0039, 0.039, 0.39, 3.6], "900 K": [0.0031, 0.031, 0.31, 3.0]}}, "fermi_level_below_the_valence_band_top_eV": {"300 K": [-0.14, -0.08, -0.02, 0.05], "600 K": [-0.37, -0.25, -0.13, 0.0], "900 K": [-0.61, -0.43, -0.25, -0.07]}, "conductivity_mass_in_electron_masses": {"300 K": [4.1, 4.1, 4.3, 5.0], "600 K": [6.4, 6.5, 6.5, 7.1], "900 K": [8.5, 8.5, 8.5, 9.0]}, "seebeck_mass_in_electron_masses": {"300 K": [5.3, 5.3, 5.5, 6.2], "600 K": [6.0, 6.0, 6.0, 6.1], "900 K": [5.7, 5.7, 5.7, 5.6]}, "highest_power_factor_over_relaxation_time_1e10_W_per_m_K2_s": {"300 K": 13, "600 K": 21, "900 K": 23}, "doping_at_that_power_factor_per_cm3": {"300 K": 1e+21, "600 K": 1e+21, "900 K": 1e+21}, "seebeck_coefficient_at_that_power_factor_microvolt_per_K": {"300 K": 152, "600 K": 228, "900 K": 268}, "gap_of_these_bands_eV": 3.93}, "ground_state": {"method": "r²SCAN", "program": "dft", "energy_above_hull_meV_per_atom": 0, "magnetic_order": "none"}, "notes_on_the_results": {"notes": ["The bands are r²SCAN's, corrected by a fit to HSE06's own levels at 44 k-points. Near the edges the fit misses a point that is left out of it by about 4 meV, on average.", "The bands have a gap of 3.93 eV, against a gap of 2.84 eV in r²SCAN with spin–orbit coupling.", "Within 0.3 eV of their top, the valence bands have maxima at a point near k = (0, 0, 0.13) (2 valleys), at Γ (one valley, 0.02 eV lower), at H (2 valleys, with one spin, 0.18 eV lower), at M (3 valleys, with one spin, 0.19 eV lower) and further off at other points. Here k is in the reciprocal axes of the conventional cell. Valleys with a barrier of under 15 meV between them count as one. Where the coupling parts the spins, a valley that is named for a point may lie beside it.", "The highest power factor is sought among the dopings of 10¹⁷ to 10²¹ per cm³ that give the coefficient the carriers' own sign, and leave the Fermi level within 0.5 eV of the gap. At 300, 600 and 900 K it is still rising at one of those limits."]}, "run_times": {"this_property": ["r²SCAN+SOC single point with band energies, 5 runs (12 atoms, 4×4×4 k-mesh): from 13 s (bands at 6 k-points) to 42 s (bands at 36 k-points) on 16 vCPUs (AMD EPYC), summing to 1.8 min.", "Gaussian-process model of a hybrid's correction to the bands, 3 runs: 1 to 2 s each on 4 vCPUs (AMD EPYC), summing to 4 s.", "HSE06+SOC single point with band energies, 2 runs (12 atoms, 18 k-points, light settings): 5.1 min (bands at 17 k-points) and 8.5 min (bands at 21 k-points) on 16 vCPUs (AMD EPYC).", "BoltzTraP2, band interpolation and Boltzmann transport (12 atoms, 26 bands, 74 irreducible k-points): 8 s on 4 vCPUs (AMD EPYC).", "BoltzTraP2, band interpolation and search for valleys (12 atoms, 26 bands, 74 irreducible k-points): 4 s on 4 vCPUs (AMD EPYC).", "Together these used 4.1 vCPU-hours."]}}